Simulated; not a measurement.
{"formula": "SrLa2Ru", "space_group": "R3m", "property": "Mössbauer parameters", "of": {"nucleus": "99Ru"}, "method": {"name": "r²SCAN", "program": "dft", "known_error": "These runs use the DFT code's usual PAW data, as the ground state did."}, "notes": ["The parameters are for atoms at rest. Velocities are for the γ ray of 89.4 keV. The coupling is eQVzz, for the excited level's tabulated quadrupole moment Q of +231 mb (Stone, IAEA, INDC(NDS)-0833, 2021).", "The hyperfine field rests on the calculated magnetic order, leaves out its orbital and dipolar parts, which can be as large, and isn't given as a value. In our tests on two oxides, with parallel spins, it was 0.9 and 2.9 times the measured one.", "The isomer shift is against Ru metal, from the density at the nucleus by a straight line that is fitted to the measured shifts of 11 sites. Four of those are complex ions, which we calculated in salts of our own choice. We haven't compared this nucleus's calculated couplings with measured ones.", "The gradients are those of the magnetic state, whose order, uneven filling of the orbitals or slight distortion can give a site a gradient or an asymmetry that the structure's symmetry forbids.", "The remaining notes are on the crystal's structure and ground state.", "r²SCAN can give a metal moments that are too large, or that the real one lacks, and can choose the wrong order."], "structure": {"cell": {"a": 4.206, "c": 29.874}, "sites": [["Sr", "3a", 0, 0, 0], ["La", "3a", 0, 0, 0.2178], ["La", "3a", 0, 0, 0.4527], ["Ru", "3a", 0, 0, 0.8357]], "relaxed_in": "r²SCAN", "starting_structure": "a calculated one from the Alexandria database"}, "values": {"sites": {"Ru": {"isomer_shift_mm_per_s": 0.34, "quadrupole_coupling_mm_per_s": -0.28, "Vzz_1e21_V_per_m2": -3.64, "asymmetry": 0, "Vzz_axis": "along c", "contact_hyperfine_field_T": null}}}, "ground_state": {"method": "r²SCAN", "program": "dft", "energy_above_hull_meV_per_atom": null, "magnetic_order": "ferromagnetic", "kind_of_order_is_decided_in_this_method": false}, "notes_on_the_results": {"notes": ["At Ru the calculation gives a contact hyperfine field of +0.3 T, counted as positive along the crystal's net spin moment.", "The remaining notes are on the crystal's structure and ground state.", "We don't give the energy above the hull, which is in doubt."]}, "run_times": {"this_property": ["r²SCAN single point with electric field gradients (4 atoms, 7,744 k-points, spin-polarised): 7.5 min on 16 vCPUs (Intel Xeon).", "r²SCAN single point with electric field gradients on a coarser k-mesh as a check (4 atoms, 3,267 k-points, spin-polarised): 11 min on 4 vCPUs (Intel Xeon).", "Together these used 2.8 vCPU-hours."]}}